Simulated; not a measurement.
{"formula": "Na2TeCl6", "space_group": "R-3", "property": "band gap", "method": {"name": "HSE06, without phonons or spin–orbit coupling, but for the values that name the coupling", "program": "dft", "known_error": "In our tests on 150 semiconductors to which it gave 1 to 4 eV, HSE06 missed the measured gap by 0.3 eV on average, and was up to about 1 eV too narrow in ionic ones."}, "notes": ["The change that spin–orbit coupling makes to the gap is from HSE06 made self-consistent with it.", "In our tests on 16 gaps under 4 eV, HSE06 with the coupling was 0.2 eV narrower than measured on average, and it can be 1 eV narrower in an ionic crystal.", "Coordinates of k are in the reciprocal axes of the conventional cell."], "structure": {"cell": {"a": 6.859, "c": 17.353}, "sites": [["Na", "6c", 0, 0, 0.3251], ["Te", "3a", 0, 0, 0], ["Cl", "18f", 0.0156, 0.3158, 0.0833]], "relaxed_in": "r²SCAN+rVV10", "starting_structure": "a calculated one, made by putting other elements into a structure from the Materials Project or the Crystallography Open Database and relaxing it with the learned potential PET-OMat"}, "values": {"band_gap_eV": 3.86, "gap_type": "direct", "valence_top_at": "zone-boundary point k = (0, 0, 1.5)", "conduction_bottom_at": "zone-boundary point k = (0, 0, 1.5)", "least_direct_gap_eV": 3.86, "band_gap_with_spin_orbit_eV": 3.49, "gap_type_with_spin_orbit": "indirect", "least_direct_gap_with_spin_orbit_eV": 3.62}, "ground_state": {"method": "r²SCAN+rVV10", "program": "dft", "energy_above_hull_meV_per_atom": 7, "band_gap_eV": 3.31, "band_gap_with_spin_orbit_eV": 2.97, "magnetic_order": "none"}, "notes_on_the_results": {"notes": ["The conduction bands are as low at the zone-boundary point k = (0.5, 0, 0.5), to within 0.01 eV."]}, "run_times": {"this_property": ["HSE06 single point with band energies, 2 runs (9 atoms): 10 s (16 k-points, bands at 2 k-points) and 12 s (3×3×3 k-mesh, bands at 4 k-points) on 16 vCPUs (AMD EPYC).", "HSE06+SOC single point with band energies (9 atoms, 16 k-points, bands at 2 k-points): 57 s on 16 vCPUs (AMD EPYC).", "Together these used 21 vCPU-minutes."]}}